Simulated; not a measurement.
{"formula": "C26H37ClO6SSi", "space_group": "P1", "property": "spin–orbit splittings at the band edges", "method": {"name": "r²SCAN with spin–orbit coupling", "program": "dft", "known_error": "In our tests on 11 semiconductors with no atom heavier than tellurium, r²SCAN's split-off energies were typically 5% under the measured ones (in Carrier and Wei, arXiv:cond-mat/0403409), while its gaps are usually too narrow, and its spin splittings have had only one test against measurement (Sakano et al., arXiv:1205.3005)."}, "notes": ["The bands, and so the gap, were made self-consistent with spin–orbit coupling, with no atom moved.", "Coordinates of k are in the reciprocal axes of the conventional cell.", "The remaining notes are on the crystal's structure and ground state.", "In a crystal of molecules, the gap in r²SCAN+rVV10 was typically 35 to 45% narrower than by G₀W₀ in our tests."], "values": {"r²SCAN_gap_without_the_coupling_eV": 2.67, "r²SCAN_gap_with_the_coupling_eV": 2.67, "valence_top_at": "Γ", "conduction_bottom_at": "zone-boundary point k = (0.5, 0, 0)", "valence_spin_splitting_meV": 0, "valence_spin_splitting_coefficient_α_eV_Å": "under 0.05", "conduction_spin_splitting_meV": 0, "conduction_spin_splitting_coefficient_α_eV_Å": "under 0.05"}, "structure": {"cell": {"a": 8.105, "b": 8.326, "c": 10.372, "alpha": 95.05, "beta": 109.64, "gamma": 91.38}, "sites": [["H", "1a", 0, 0, 0], ["H", "1a", -0.0199, 0.0014, 0.3726], ["H", "1a", 0.0133, 0.9143, 0.6055], ["H", "1a", 0.048, 0.6495, 0.6397], ["H", "1a", 0.0525, 0.4663, 0.8261], ["H", "1a", 0.0881, 0.5713, 0.4893], ["H", "1a", 0.0989, 0.2611, 0.8083], ["H", "1a", 0.1647, 0.7843, 0.2836], ["H", "1a", 0.1829, 0.8239, 0.1267], ["H", "1a", 0.2243, 0.1458, 0.2529], ["H", "1a", 0.2594, 0.4449, 0.703], ["H", "1a", 0.2398, 0.8664, 0.5148], ["H", "1a", 0.3103, 0.0667, 0.7182], ["H", "1a", 0.3352, 0.2394, 0.0651], ["H", "1a", 0.3737, -0.0224, 0.4464], ["H", "1a", 0.4206, 0.2282, 0.3825], ["H", "1a", 0.4691, 0.8843, 0.5975], ["H", "1a", 0.4692, 0.7869, 0.323], ["H", "1a", 0.4673, 0.6356, 0.7793], ["H", "1a", 0.5121, 0.3048, 0.7573], ["H", "1a", 0.5315, 0.3014, 0.1995], ["H", "1a", 0.546, 0.2562, 0.5997], ["H", "1a", 0.6215, 0.1296, 0.7329], ["H", "1a", 0.7017, 0.6423, 0.6755], ["H", "1a", 0.6778, 0.0934, 0.3123], ["H", "1a", 0.7494, 0.258, 0.4414], ["H", "1a", 0.7681, 0.9876, 0.1072], ["H", "1a", 0.7748, 0.4015, 0.0655], ["H", "1a", 0.7692, 0.2123, 0.9683], ["H", "1a", 0.7932, 0.892, 0.4945], ["H", "1a", 0.8219, 0.2498, 0.2984], ["H", "1a", 0.8358, 0.393, 0.9154], ["H", "1a", 0.862, 0.0555, 0.6238], ["H", "1a", 0.8918, 0.5136, 0.516], ["H", "1a", 0.8987, 0.3289, 0.7014], ["H", "1a", 0.9712, 0.8205, 0.7906], ["H", "1a", 0.9473, 0.6122, 0.0563], ["Si", "1a", 0.15, 0.2229, 0.5316], ["C", "1a", 0.0326, 0.5417, 0.5674], ["C", "1a", 0.039, 0.3613, 0.751], ["C", "1a", 0.0756, 0.5874, 0.1249], ["C", "1a", 0.1231, 0.402, 0.6451], ["C", "1a", 0.1183, 0.4354, 0.146], ["C", "1a", 0.1975, 0.7298, 0.1957], ["C", "1a", 0.2868, 0.2545, 0.3215], ["C", "1a", 0.2983, 0.3906, 0.2353], ["C", "1a", 0.3395, 0.1036, 0.6284], ["C", "1a", 0.3556, 0.9495, 0.542], ["C", "1a", 0.3905, 0.6877, 0.2515], ["C", "1a", 0.4, 0.5385, 0.3279], ["C", "1a", 0.4026, 0.341, 0.1396], ["C", "1a", 0.4324, 0.4769, 0.0621], ["C", "1a", 0.4772, 0.6473, 0.1421], ["C", "1a", 0.5141, 0.2049, 0.6825], ["C", "1a", 0.5859, 0.7116, 0.8281], ["C", "1a", 0.6081, 0.8081, 0.9501], ["C", "1a", 0.7179, 0.7163, 0.7708], ["C", "1a", 0.7564, 0.9119, 0.0137], ["C", "1a", 0.7903, 0.1763, 0.3704], ["C", "1a", 0.8375, 0.33, 0.0038], ["C", "1a", 0.8675, 0.8181, 0.834], ["C", "1a", 0.8855, 0.9174, 0.9536], ["C", "1a", 0.902, -0.0192, 0.5486], ["C", "1a", 0.9476, 0.0836, 0.4488], ["O", "1a", 0.0128, 0.3017, 0.0859], ["O", "1a", 0.1907, 0.3069, 0.4055], ["O", "1a", 0.2733, 0.7657, 0.9158], ["O", "1a", 0.4371, 0.4547, 0.9469], ["O", "1a", 0.4622, 0.9577, 0.111], ["O", "1a", 0.4862, 0.5369, 0.4478], ["S", "1a", 0.4399, 0.8087, 0.0225], ["Cl", "1a", 0.71, 0.6466, 0.2334]], "relaxed_in": "r²SCAN+rVV10", "starting_structure": "a measured one from the Crystallography Open Database"}, "ground_state": {"method": "r²SCAN+rVV10", "program": "dft", "energy_above_hull_meV_per_atom": 223, "magnetic_order": "none"}, "notes_on_the_results": {"notes": ["Without the coupling, neither edge is a threefold level that lies clear of the other bands, so no split-off energy is given.", "Spins at the valence edge: the band's two branches lie within 1 meV of each other. Near Γ they have no splitting that is linear in k, or one with a coefficient under 0.05 eV Å.", "Spins at the conduction edge: the band's two branches lie within 1 meV of each other. Near the zone-boundary point k = (0.5, 0, 0) they have no splitting that is linear in k, or one with a coefficient under 0.05 eV Å.", "The remaining notes are on the crystal's structure and ground state.", "Its volume ends 5% smaller than in the measured structure from which it began. The calculation leaves out thermal and zero-point expansion."]}, "run_times": {"this_property": ["r²SCAN single point, 2 runs (72 atoms): 12 s (18 k-points) and 68 s (72 k-points) on 16 vCPUs (Intel Xeon).", "r²SCAN single point with band energies, 2 runs (72 atoms, 18 k-points): 38 s (bands at 44 k-points) and 50 s (bands at 68 k-points) on 16 vCPUs (Intel Xeon).", "r²SCAN+SOC single point with band energies (72 atoms, 18 k-points, with a search for the band edges over many further k-points): 3.5 min on 16 vCPUs (Intel Xeon).", "Together these used 1.7 vCPU-hours."]}}